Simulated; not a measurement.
{"formula": "Sc(BF4)3", "space_group": "P6_3/m", "property": "point defect", "of": {"defect": "F vacancy", "site": ["F", "6h", 0.0274, 0.4731, 0.25]}, "method": {"name": "r²SCAN supercell at one k-point, searched from several starting structures in PBEsol, corrected for its size, and set against HSE06's band edges", "program": "VASP 6.6.1, with our DFT code for the band edges and the permittivity, and pydefect 0.10.1 for the correction", "known_error": "Seven anion vacancies' levels were 0.6 eV from measured ones on average; formation energies were 0.5 eV off for Schottky and Frenkel pairs, nearly all in halides, and a like calculation of neutral oxygen vacancies was 0.8 eV off."}, "notes": ["The remaining notes are on the crystal's structure and ground state.", "The gap of a halide in r²SCAN is typically 25 to 35% too narrow, by our tests."], "caution": "Some of these results are doubtful; see the notes after them.", "structure": {"cell": {"a": 8.868, "c": 5.21}, "sites": [["Sc", "2c", "1/3", "2/3", 0.25], ["B", "6h", 0.3902, 0.095, 0.25], ["F", "6h", 0.0274, 0.4731, 0.25], ["F", "6h", 0.2194, 0.0291, 0.25], ["F", "12i", 0.2083, 0.7382, 0.5301]], "relaxed_in": "r²SCAN", "starting_structure": "a calculated one from the Alexandria database"}, "values": {"stable_charges": null, "transition_levels": null, "formation_energy_with_fermi_level_at_valence_band_top_eV": null, "formation_energy_with_fermi_level_in_mid_gap_eV": null}, "ground_state": {"method": "r²SCAN", "program": "our DFT code", "energy_above_hull_meV_per_atom": 3, "magnetic_order": "none"}, "notes_on_the_results": {"notes": ["Charges from +1 to −1 were calculated, in a supercell of 96 atoms whose images lie 10.3 Å apart. There, at one mean-value k-point, away from Γ, VASP relaxed seven defect structures with PBEsol, and then, with r²SCAN, the best at each charge that the defect held. A relaxation stops, often at its first step in the second functional, once it is predicted to gain under 4 meV more in the first or 8 meV in the second, and that gain is counted. One that runs out of steps may have up to 50 meV left. The size correction (after Kumagai and Oba) uses a static permittivity of 6.2 to 7.5 by axis. Of three sites it is on the one that is lowest at a charge of +1, by 0.19 and 0.24 eV in PBEsol. Its other charges were started only there, and on another site its levels may differ.", "The band edges are HSE06's, by our DFT code, 7.9 eV apart. Aligned by the mean electrostatic potential, HSE06's valence-band top lies 1.14 eV below r²SCAN's, and its conduction-band bottom 0.69 eV above r²SCAN's, whose gap is 6.02 eV with the supercell's settings. Unless it is said below, a deep level stays put while those edges move, so its depth changes by that edge's shift.", "The defect's levels aren't settled, since at a charge of 0 a run didn't finish or didn't settle.", "The study goes on without counting those runs of the defect, so none of the numbers below is settled. As the Fermi level rises through the gap, the defect's charge goes from +1 to 0. (+1/0) lies 5.49 eV above the valence-band top and 2.36 eV below the conduction-band bottom: its electron traps itself on a single Sc (one with 8 F neighbours). That comes from the closed shell's own orbital, counted from the band edge, which avoids the self-interaction that spreads such a carrier. This level moves with that edge, so HSE06's shift is no part of its depth. A missing state could only deepen the donor level.", "At a charge of +1, its nearest B (at first 1.40 Å away) moves about 0.6 Å outwards. At a charge of 0 the defect has the trapped electron. 95% of its orbital is on one Sc. The Sc's 8 bonds to F, of 2.07 to 2.24 Å, lengthen by between 0.03 and 0.16 Å.", "Formation energy, not settled: −0.87 eV with the Fermi level in mid-gap (−4.80 eV at the valence-band top and 0.69 eV at the conduction-band bottom), under the conditions of growth that favour the defect most, with a chemical potential, counted from the element at 0 K, of −4.00 eV for F, in equilibrium with elemental B and solid BF₃ from the Materials Project. Under the conditions that favour it least, it costs 2.91 eV more. Where the energy is below zero, the defect would form until it had moved the Fermi level. These energies put the crystal 3 meV per atom above its competing phases of other formulas, which is within the functional's error, so it is taken as level with them, which narrows the chemical potentials' range or fixes them.", "At a charge of 0 the defect can capture a hole from the valence-band top, which frees 5.49 eV. Its luminescence isn't settled, since its levels aren't, so these numbers are only for information. The atoms then move, by 3.5 amu^½ Å in mass-weighted distance, and give 1.59 eV to phonons, so the emission peaks at 3.90 eV. Of that relaxation, 0.63 eV is the correction for the cell's size, mostly for the ions' polarisation beyond it. The motion and its forces are only those within the cell. By the forces that set off that motion, the phonons' mean energy is 92 meV, and so the Huang–Rhys factor is 17. That makes the band 0.90 eV wide at half its height in the cold, and 0.93 eV at 300 K. The two states' parabolas cross 2.4 eV up, which is the classical barrier to capture without light. Any error in HSE06's gap passes into these energies.", "At a charge of 0 at least one starting structure didn't settle, or rearranged the whole cell, and is left out."]}, "run_times": {"this_property": ["Our DFT code, r²SCAN single point (32 atoms, 45 k-points): 18 s on 4 vCPUs (Intel Xeon).", "Our DFT code, HSE06 single point with band energies (32 atoms, 36 k-points, bands at 2 k-points): 2.5 min on 16 vCPUs (Intel Xeon).", "Our DFT code, r²SCAN single point with band energies (32 atoms, 96 k-points, bands at 4 k-points): 8 s on 16 vCPUs (Intel Xeon).", "Our DFT code, r²SCAN DFPT Γ-point phonons, permittivity and Born charges with their ground state (32 atoms, 45 k-points, further k-points of its own for the field's response): 1.8 min on 16 vCPUs (Intel Xeon).", "pydefect, finite-size charge corrections, 10 runs: 2 to 4 s each on 4 vCPUs, summing to 29 s.", "Its runs, timed or not, include those on the perfect crystal, and any on an element, but not those behind its hull of competing phases."]}}